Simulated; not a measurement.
{"formula": "Ba2Sn3O8", "space_group": "C2/m", "property": "effective masses", "method": {"name": "r²SCAN without spin–orbit coupling or phonons, as the bare bands' conductivity masses, averaged over each edge's carriers at 300 K", "program": "The DFT code and BoltzTraP2 26.3.1", "known_error": "In our tests against HSE06 with spin–orbit coupling, r²SCAN's mean masses were 8% off for the electrons of 12 semiconductors and 13% off for the holes of nine, which were mostly too light."}, "notes": ["A carrier's mass is the harmonic mean over directions.", "The distance to the next band is the least at one k-point, among the states within 0.1 eV of the edge.", "Coordinates of k are in the reciprocal axes of the conventional cell.", "The remaining notes are on the crystal's structure and ground state.", "The gap in r²SCAN is typically 20 to 30% too narrow, by our tests."], "values": {"electron_mass_mₑ": 0.39, "electron_masses_by_direction_mₑ": {"along b": 0.32, "at 5° from c": 0.39, "at 5° from the normal to the bc plane": 0.49}, "electron_density_of_states_mass_mₑ": 0.39, "effective_density_of_conduction_states_at_300_K_per_cm3": 6e+18, "conduction_bottom_at": "Γ", "distance_to_the_next_conduction_band_eV": 3.1, "hole_mass_mₑ": 2.7, "hole_masses_by_direction_mₑ": {"along b": 1.5, "along c": 2.6, "normal to the bc plane": 17}, "hole_density_of_states_mass_mₑ": 4.4, "effective_density_of_valence_states_at_300_K_per_cm3": 2.3e+20, "valence_top_at": "near k = (0, 0.53, 0)", "distance_to_the_next_valence_band_eV": 0.32}, "structure": {"cell": {"a": 12.628, "b": 6.488, "c": 5.476, "beta": 110.01}, "sites": [["Ba", "4i", 0.2821, 0, 0.8319], ["Sn", "2a", 0, 0, 0], ["Sn", "4h", 0, 0.2594, 0.5], ["O", "4i", 0.0914, 0, 0.4032], ["O", "4i", 0.3965, 0, 0.5215], ["O", "8j", 0.0929, 0.217, 0.8853]], "relaxed_in": "r²SCAN", "starting_structure": "a calculated one, made by putting other elements into a structure from the Materials Project or the Crystallography Open Database and relaxing it with the learned potential PET-OMat"}, "ground_state": {"method": "r²SCAN", "program": "dft", "energy_above_hull_meV_per_atom": 46, "magnetic_order": "none"}, "run_times": {"this_property": ["r²SCAN single point with band energies, 5 runs (13 atoms, 48 k-points): from 6 s (bands at 78 k-points) to 19 s (bands at 320 k-points) on 16 vCPUs, summing to 68 s.", "r²SCAN single point with band energies (13 atoms, 48 k-points, bands at 1 k-point): 6 s on 4 vCPUs (AMD EPYC).", "BoltzTraP2, band interpolation and Boltzmann transport (13 atoms, 5 bands, 599 irreducible k-points): 6 s on 4 vCPUs (Intel Xeon).", "Together these used 19 vCPU-minutes."]}}